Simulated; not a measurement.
{"formula": "CsGdZnTe3", "space_group": "Cmcm", "property": "relaxed structure and ground state", "method": {"name": "optB88-vdW", "program": "VASP 6.6.1", "in_general": "The crystal is relaxed with density functional theory in VASP, a plane-wave PAW code, using optB88-vdW, a nonlocal van der Waals functional, with spin. DFT starts from a learned potential's guess (PET-MAD or PET-OMat) where that lies near the starting structure, and from the starting structure too where the guess goes far. A few collinear magnetic orders are tried wherever a moment survives, and the relaxation keeps the starting symmetry unless such an order lowers it. All this is at 0 K, for perfectly ordered crystals, without zero-point energy, spin–orbit coupling or a Hubbard U. VASP gives the energies, forces and stresses, and our own optimiser moves the atoms and the cell, with the stress corrected for the finite cutoff.", "caveats": ["Spin–orbit coupling, which is left out, may narrow this gap. In our tests on 257 tellurides, pooled over methods from PBE and r²SCAN to hybrids and G₀W₀, it took 0.2 eV off the gap in the median, and up to 0.6."]}, "values": {"volume_Å3_per_atom": 36.5, "density_g_per_cm3": 5.6, "formation_energy_eV_per_atom": -1.172, "band_gap_eV": 0.86, "least_direct_gap_eV": 0.86, "magnetic_order": "antiferromagnetic", "net_spin_moment_μB_per_formula_unit": 0.0, "largest_atomic_spin_moment_μB": 6.89}, "structure": {"cell": {"a": 4.448, "b": 16.72, "c": 11.778}, "sites": [["Cs", "4c", 0, 0.2556, 0.25], ["Gd", "4a", 0, 0, 0], ["Zn", "4c", 0, 0.5411, 0.25], ["Te", "4c", 0, 0.9409, 0.25], ["Te", "8f", 0, 0.375, 0.5574]], "relaxed_in": "optB88-vdW", "starting_structure": "a measured one from the Crystallography Open Database", "before_relaxation": {"space_group": "Cmcm", "cell": {"a": 4.416, "b": 16.715, "c": 11.699}, "sites": [["Cs", "4c", 0, 0.2562, 0.25], ["Gd", "4a", 0, 0, 0], ["Zn", "4c", 0, 0.54, 0.25], ["Te", "4c", 0, 0.9411, 0.25], ["Te", "8f", 0, 0.3762, 0.5584]]}}, "measured": ["Measured at 153 K: a = 4.416 Å, b = 16.715 Å and c = 11.699 Å (Yao et al., Inorganic Chemistry, 2004; COD 4312032). The relaxed volume is 1.4% larger. In the measured cell, the relaxed fractional coordinates put every atom within 0.03 Å of its measured place."], "notes_on_the_results": {"notes": ["Relaxed CsGdZnTe₃: space group Cmcm, 12 atoms in the primitive cell, 36.50 Å³ per atom, 5.60 g/cm³", "Neighbours: Cs has 8 Te (2 at 3.81, 4 at 3.85 and 2 at 4.13 Å). Gd has 6 Te (2 at 3.11 and 4 at 3.13 Å) [GdTe₆ octahedron]. Zn has 4 Te (2 at 2.67 and 2 at 2.78 Å) [ZnTe₄ tetrahedron, angles 106 to 117°]. Te1 has 2 Zn at 2.78 Å (106° apart), 2 Gd at 3.11 Å and 2 Cs at 3.81 Å. Te2 has 1 Zn at 2.67 Å, 2 Gd at 3.13 Å and 3 Cs (2 at 3.85 and 1 at 4.13 Å). The shortest Gd–Zn distance is 3.75 Å.", "Formation energy: −1.172 eV per atom, from bcc Cs (space group Im-3m), hcp Gd (space group P6_3/mmc, antiferromagnetic in optB88-vdW, unlike the real metal), hcp Zn (space group P6_3/mmc) and trigonal Te (space group P3_121).", "Magnetism: antiferromagnetic, with no net moment. Spins are opposed in all of the Gd–Gd pairs at 4.45 Å and in all at 5.89 Å. The spins form alternating (112) layers, 3.5 Å apart. The pairs that Te bridges at over 140° are Gd–Te–Gd at 5.89 Å (143°), all opposed. The moments within atomic spheres, whose radii are about 0.4 of each atom's shortest bond and so grow with it, are Gd ±6.89 μB.", "This is the lowest state found from nine collinear starts. On the structure relaxed from parallel spins, rougher runs with fewer k-points give the states these energies in meV per Gd, by the share of Gd–Gd pairs that are opposed: this order (all at 4.45 Å, all at 5.89 Å and half at 8.64 Å), −7.2; all at 4.45 Å, half at 5.89 Å and half at 8.64 Å, −5.5; all at 4.45 Å, none at 5.89 Å and half at 8.64 Å, −5.0; none at 4.45 Å, all at 5.89 Å and all at 8.64 Å, −2.8; parallel, 0. With each relaxed and with the full k-points, this state lies 6.0 meV per Gd below parallel spins. The list leaves out further states, from −2.7 up.", "Band gap (optB88-vdW): 0.86 eV, direct. That is in the zone of the magnetic cell, which is twice as large as the crystal's primitive cell and folds its bands. Spin–orbit coupling, which is left out, may narrow this gap. In our tests on 257 tellurides, pooled over methods from PBE and r²SCAN to hybrids and G₀W₀, it took 0.2 eV off the gap in the median, and up to 0.6."]}, "run_times": {"this_calculation": ["VASP, optB88-vdW single point, 7 runs (12 atoms, spin-polarised): from 2.3 min (24 k-points, light settings) to 9.5 min (30 k-points, light settings) on 16 vCPUs, summing to 39 min.", "VASP, optB88-vdW single point, 7 runs (24 atoms, spin-polarised, light settings): from 4.8 min (12 k-points) to 10 min (24 k-points) on 32 vCPUs, summing to 47 min.", "The learned potential PET-OMat, finite-difference Hessian to precondition DFT's relaxation, 4 runs: from 9 s to 10 s (both of those: 12 atoms) on 4 vCPUs, summing to 37 s.", "VASP, optB88-vdW relaxation, 3 runs (12 atoms, spin-polarised): from 12 min (24 k-points, 5 steps) to 37 min (81 k-points, 3 steps) on 16 vCPUs, summing to 83 min.", "VASP, optB88-vdW relaxation (24 atoms, 40 k-points, spin-polarised, 3 steps): 2.1 h on 32 vCPUs (AMD EPYC).", "VASP, optB88-vdW single point with band energies (24 atoms, 40 k-points, bands at 121 k-points, spin-polarised): 3.1 h on 32 vCPUs (AMD EPYC).", "Together these used 224 vCPU-hours."]}}